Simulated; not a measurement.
{"formula": "MoNi3P2", "space_group": "Pmc2_1", "property": "electric field gradients and quadrupole couplings", "method": {"name": "r²SCAN", "program": "our DFT code", "known_error": "In our tests on 74 crystals, 83 quadrupole couplings of various elements lay typically 10% from the measured ones, and within 25% four times in five, though small ones can be far off."}, "notes": ["The gradients are for atoms at rest. Vzz is the tensor's principal value of largest size. A coupling is the size of eQVzz/h, for the isotope's tabulated quadrupole moment Q (Stone, IAEA, INDC(NDS)-0833, 2021). A site's number counts its element's sites in the structure's order."], "caution": "Some of these results are doubtful; see the notes after them.", "structure": {"cell": {"a": 3.547, "b": 6.774, "c": 5.779}, "sites": [["Mo", "2a", 0, 0.0743, 0], ["Ni", "2a", 0, 0.327, 0.3918], ["Ni", "2b", 0.5, 0.1965, 0.6679], ["Ni", "2b", 0.5, 0.4055, 0.0618], ["P", "2a", 0, 0.3725, 0.7789], ["P", "2b", 0.5, 0.1304, 0.2905]], "relaxed_in": "r²SCAN", "starting_structure": "a guess, made by putting other elements into another crystal's structure, and relaxing or resizing it with learned potentials"}, "values": {"sites": {"Mo": {"Vzz_1e21_V_per_m2": -6.01, "asymmetry": 0.07, "Vzz_axis": "towards a neighbouring P", "isotope": "95Mo", "quadrupole_coupling_size_MHz": 3.2, "highest_NQR_line_MHz": 0.959}, "Ni1": {"Vzz_1e21_V_per_m2": 1.59, "asymmetry": 0.61, "isotope": "61Ni", "quadrupole_coupling_size_MHz": 6.24, "highest_NQR_line_MHz": 3.31}, "Ni2": {"Vzz_1e21_V_per_m2": 0.63, "asymmetry": 0.35, "isotope": "61Ni", "quadrupole_coupling_size_MHz": 2.49, "highest_NQR_line_MHz": 1.27}, "Ni3": {"Vzz_1e21_V_per_m2": -3.59, "asymmetry": 0.09, "isotope": "61Ni", "quadrupole_coupling_size_MHz": 14.1, "highest_NQR_line_MHz": 7.04}, "P1": {"Vzz_1e21_V_per_m2": -3.32, "asymmetry": 0.36}, "P2": {"Vzz_1e21_V_per_m2": 2.76, "asymmetry": 0.07}}}, "ground_state": {"method": "r²SCAN", "program": "our DFT code", "energy_above_hull_meV_per_atom": 0, "magnetic_order": "none"}, "notes_on_the_results": {"notes": ["Among the atoms of Mo, Vzz lies along 2 different directions.", "By Löwdin's projections, Mo's d orbitals hold 5.62 electrons, and dxy + dx²−y² − (dxz + dyz)/2 − dz² is −0.14, with z along the axis of Vzz. These counts move charge from anions to cations, so they compare only between sites with like neighbours, and to about 0.03 electron. A positive imbalance makes Vzz more positive, but uneven p orbitals, which aren't counted, often outweigh it.", "The gradient at Ni1, Ni2 and Ni3 is less sure than the known error says. In our repeats of gradients over 0.3 × 10²¹ V/m² that passed our other checks, our DFT code's and VASP's sizes differed by over a quarter at 17 of 48 sites of Ni and 12 of 44 of Ir, against 4% of all others.", "At Ni1, Ni2, Ni3, P1 and P2, a coarser mesh of k-points may change the gradient by up to a quarter, or by 0.04 × 10²¹ V/m² where it is small."]}, "run_times": {"this_property": ["Our DFT code, r²SCAN single point with electric field gradients (12 atoms, 1,344 k-points): 42 s on 16 vCPUs (AMD EPYC).", "Our DFT code, r²SCAN single point with electric field gradients (12 atoms, 600 k-points): 70 s on 4 vCPUs (AMD EPYC).", "Our DFT code, r²SCAN single point (12 atoms, 600 k-points): 96 s on 4 vCPUs (AMD EPYC).", "Together these used 22 vCPU-minutes."]}}